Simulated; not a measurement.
{"title": "GeH₂ leaving (*Si)GeH₂Cl, on Si(111), with one H on each top Si atom", "sort": "elimination of a divalent product", "process": "chemical etching, by neutral molecules or atoms in a vacuum, with no ions, light or solvent", "equation": "(*Si)GeH₂Cl → *SiCl + GeH₂(g)", "notation": "A star marks an atom that is bound to the rest of the solid, a dot a dangling bond, and (g) one molecule or atom in the gas.", "surface": "Si(111), with one H on each top Si atom. In place of one H, a further Ge atom with H, H and Cl was bound to the surface.", "series": [{"series": "A surface atom hands back one end group and leaves with two (the surface: Si(111), with one H on each top Si atom; the site: 1; the atom's end groups: H₂Cl; the atom's bonds to the solid: 1; the added atom: Ge)", "what_changes": "the group that moves", "here": "Cl"}, {"series": "A surface atom hands back one end group and leaves with two (the surface: Si(111), with one H on each top Si atom; the site: 1; the atom's bonds to the solid: 1; the added atom: Ge; the group that moves: Cl)", "what_changes": "the atom's end groups", "here": "H₂Cl"}, {"series": "A surface atom hands back one end group and leaves with two (the surface: Si(111), with one H on each top Si atom; the site: 1; the atom's end groups: H₂X; the atom's bonds to the solid: 1; the added atom: Ge; the group that moves: X)", "what_changes": "the halogen X", "here": "Cl"}], "method": {"slab": "The slab was cut from the bulk crystal, with 3 bilayers and an H-capped back. The lowest bilayer and its H are held. For this record DFT relaxed all but the 27 held atoms of the slab's 75 (GeSi₅₄H₁₉Cl), in a periodic cell of 11.53 by 11.53 Å at 120° (1.15 nm²) that is 25 Å high.", "dft": "Plane-wave PAW DFT, with a cutoff of 510 eV (around which the plane waves fade out), a 2×2 mesh of k-points shifted from Γ by 0.5 and 0.5 of a step, Gaussian smearing of 0.01 eV and a dipole correction. Each gas is one molecule in a box, at the same cutoff. Structures were converged on r²SCAN+rVV10's own forces, to 0.03 eV/Å unless a doubt says otherwise, by our optimiser, in which a learned potential only chooses the next point. Each energy is then a single point with a search for lower electronic states, magnetic ones included. The values in HSE06-D3(BJ), rev-vdW-DF2, RPBE and ωB97M-V are such single points on r²SCAN+rVV10's structures, and not those methods' own minima or saddles. RPBE has no dispersion term, so can put a state that dispersion binds, as it does a large adsorbed molecule, far too high.", "search": "Paths were searched with the potential PET-MAD (PET-MAD-S 1.6, learned from r²SCAN without spin), with D3(BJ) added. From 1 choice of reacting atoms it relaxed 141 poses with the bonds half made, tried to climb from 22 of them to saddles, and drove the bonds from 10 other starts, and found 15 paths, repeats included. 3 of the lowest paths were then tried in DFT. The record gives the lowest, preferring those without side reactions. Each saddle has a negative curvature in DFT, and was followed down on both sides. A lower path, or another reaction altogether, may exist. Beside those counts, a second search from 34 new starts, with another learned potential, offered DFT one further path. The lowest product was also sought by a second search, from new starts.", "clusters": "A value “on a cluster” is the slab's in ωB97M-V, plus the named method's less ωB97M-V's on H11ClGeSi4, which is cut from each structure around the reacting atoms, with H on its 9 cut bonds. A gas is its own cluster. Those runs are the DFT code's, all-electron and scalar-relativistic, with the functionals in x2c-TZVPPall with added diffuse functions, and with no counterpoise correction. CCSD(T) is on restricted Hartree–Fock orbitals, with a frozen core and frozen natural orbitals, in x2c-TZVPPall, and MP2 adds the step to x2c-QZVPPall with diffuse functions, without extrapolating. Whatever the cluster leaves out, such as most of a molecule's binding by dispersion, stays the hybrid's. As a test of the cut, the change from r²SCAN+rVV10 to ωB97M-V in the reaction energy differs by 0.07 eV between cluster and slab, or 3% of that value.", "zero_point_terms": "They are harmonic, from the vibrations of 8 atoms at and around the reacting bonds, with all the others held.", "warnings": "The optimiser's points go through the program's interface for dynamics, which can warn of a trajectory's energy whenever the search jumps to an unrelated structure. A real change of electronic state at a given structure shows against its single point, and is then listed as a doubt."}, "known_errors": ["Against seven measured activation energies of eliminations from silanes, halodisilanes and germanes in the gas, r²SCAN+rVV10 with zero-point terms was off by 0.18 eV on average (8%), and missed our mark on the changes between like reactions (0.28 eV off, or about 100% of their mean size). On those molecules ωB97M-V (7%) and CCSD(T) (5%) met our marks. Taking SiF₂, SiCl₂, GeCl₂ or GeBr₂ out of a whole dimer on a perfect (100) terrace needed about twice the energy that their measured desorption temperatures imply (2.1 eV or 93% more, for an assumed prefactor of 10¹⁴ per second), which missed our mark, so a real face probably loses them by another route.", "In a random 44 steps with a whole barrier, a harder search from another seed moved that by a mean 0.04 eV (3%), and lowered no highest saddle by over 0.05 eV, but in two it found only a barrier 0.3 or 0.5 eV (5 or 48%) higher. Of eight with a partial or stray path, it lowered one by 1.05 eV (75% of those barriers' mean). Of 11 with no barrier, it gave a saddle in one. ", "Energies are electronic ones, extrapolated to no smearing, with no zero-point, thermal or entropy terms and no spin–orbit coupling. They hold for this slab and coverage, and the slab's size wasn't varied for this case."], "reacting_bonds": {"mechanism_searched": "The reacting Ge atom hands Cl to the Si atom below it, and leaves.", "site_and_mechanism": "directly", "bonds_to_form": ["Si46–Cl75"], "bonds_to_break": ["Ge72–Cl75", "Ge72–Si46"]}, "outcome": "One saddle was found on the path. After that the new bonds are made, but what leaves had to be dragged off, and fell back when it was let go, so the path's end is no minimum. The path's end lies 0.14 eV above the saddle, so the whole step needs more than its barrier. The step's largest rise is from the surface before the step to the products apart.", "values": [{"quantity": "barrier, for a part of the step", "definition": "The energy of the saddle less that of the surface before the step.", "eV": {"r²SCAN+rVV10": 1.76, "CCSD(T) on a cluster": 1.87, "HSE06-D3(BJ)": 1.78, "rev-vdW-DF2": 1.52, "RPBE": 1.67, "ωB97M-V": 1.75}, "agreement": "The slab's 4 methods with dispersion span 0.26 eV, or 15% of r²SCAN+rVV10's value.", "zero_point_term_to_add_eV": {"r²SCAN+rVV10": -0.07}}, {"quantity": "largest rise", "definition": "Each method's own largest rise from one state to a later one, between the reactants and the products, among the states that it calculated. In r²SCAN+rVV10 it's from the surface before the step to the products apart.", "eV": {"r²SCAN+rVV10": 2.01, "CCSD(T) on a cluster": 1.87, "HSE06-D3(BJ)": 2.07, "rev-vdW-DF2": 1.73, "RPBE": 1.67, "ωB97M-V": 1.76}, "agreement": "The slab's 4 methods with dispersion span 0.34 eV, or 17% of r²SCAN+rVV10's value.", "zero_point_term_to_add_eV": {"r²SCAN+rVV10": -0.15}}, {"quantity": "reaction energy", "definition": "The energy of the products apart less that of the surface before the step. It's negative where the step releases energy. The surface after is the lowest of 2 relaxed forms.", "eV": {"r²SCAN+rVV10": 2.01, "CCSD(T) on a cluster": 1.85, "HSE06-D3(BJ)": 2.07, "rev-vdW-DF2": 1.73, "RPBE": 1.39, "ωB97M-V": 1.76}, "agreement": "The slab's 4 methods with dispersion agree on the sign, and span 0.34 eV, or 17% of r²SCAN+rVV10's value. RPBE, without dispersion, has the same sign as r²SCAN+rVV10.", "zero_point_term_to_add_eV": {"r²SCAN+rVV10": -0.15}}], "notes": ["Where two minima follow each other on the path, the saddle between them wasn't located. They can differ in conformation or in bonding.", "A separate search over sites and conformers found no product of this equation alone that lies more than 0.05 eV below this path's.", "No rate is given, since the barrier or the vibrations that were calculated don't support one."], "states": {"about": "All of these are r²SCAN+rVV10's, unless a key names another method. An atom's number is its place in the cell, and a bonded neighbour is any atom within about 1.3 times the sum of the covalent radii, which at a saddle can be a mere contact. Energies count from the surface before the step, with any arriving gas far away. An imaginary wavenumber is from DFT's curvature along a direction that the optimiser's model gave, so its size is a lower limit. Stiff vibrations are the harmonic ones above 1300 cm⁻¹, of the atoms around the reacting bonds alone. Bader's charges are left out where their basins were doubtful, and on a slab with covalent bonds between like atoms, where their signs can mislead. Löwdin's are on another scale, and are too positive by the electrons that their orbitals miss, as their mean shows. A slab's gap and edges are those of the whole thin slab at its k-points, surface states and underside included, so they aren't the material's own. Those points omit Γ, so they can overstate even the slab's gap, and serve only to compare states. Where a molecule has no bound empty level, its LUMO is a state of its box. The dipole is the whole cell's, and is positive where its positive end is on top.", "in_order": [{"state": "the surface before the step", "is": "a minimum", "energy_eV": 0.0, "lengths_Å": {"Si46–Cl75": 3.72, "Ge72–Cl75": 2.18, "Ge72–Si46": 2.38}, "stiff_vibrations_per_cm": [2115, 2130], "bonded_neighbours_Å": {"Si46": "Si43 2.35, Si45 2.35, Si37 2.35, Ge72 2.38", "Ge72": "H73 1.53, H74 1.53, Cl75 2.18, Si46 2.38", "Cl75": "Ge72 2.18"}, "loewdin_charges_e": {"Si46": 0.04, "Ge72": 0.48, "Cl75": -0.28, "mean of all atoms": 0.04}, "gap_eV": {"r²SCAN+rVV10": 1.42, "HSE06-D3(BJ)": 1.85}, "band_edges_from_the_vacuum_eV": {"r²SCAN+rVV10": {"highest_filled": -5.33, "lowest_empty": -3.91}, "HSE06-D3(BJ)": {"highest_filled": -5.58, "lowest_empty": -3.73}}, "dipole_e_Å": -0.18}, {"state": "the path's start", "is": "a minimum", "energy_eV": 0.0, "lengths_Å": {"Si46–Cl75": 3.72, "Ge72–Cl75": 2.17, "Ge72–Si46": 2.38}}, {"state": "the saddle", "is": "a saddle", "energy_eV": 1.76, "lengths_Å": {"Si46–Cl75": 2.29, "Ge72–Cl75": 2.45, "Ge72–Si46": 2.92}, "angles_deg": {"Ge72–Cl75–Si46": 76, "Ge72–Si46–Cl75": 54}, "imaginary_wavenumber_per_cm": 117, "stiff_vibrations_per_cm": [1949, 1981], "bonded_neighbours_Å": {"Si46": "Cl75 2.29, Si37 2.35, Si43 2.35, Si45 2.36", "Ge72": "H74 1.56, H73 1.56, Cl75 2.45", "Cl75": "Si46 2.29, Ge72 2.45"}, "loewdin_charges_e": {"Si46": 0.33, "Ge72": 0.13, "Cl75": -0.15, "mean of all atoms": 0.04}, "gap_eV": {"r²SCAN+rVV10": 1.41, "HSE06-D3(BJ)": 1.83}, "dipole_e_Å": -0.13}, {"state": "intermediate 1", "is": "a minimum", "energy_eV": 1.51, "lengths_Å": {"Si46–Cl75": 2.15, "Ge72–Cl75": 2.58, "Ge72–Si46": 3.91}}, {"state": "the path's end", "is": "no minimum, but the point to which the atoms were dragged", "energy_eV": 1.9, "lengths_Å": {"Si46–Cl75": 2.1, "Ge72–Cl75": 3.87, "Ge72–Si46": 5.72}}, {"state": "the surface after the step", "is": "a minimum", "lengths_Å": {"Si46–Cl75": 2.09}, "bonded_neighbours_Å": {"Si46": "Cl75 2.09, Si37 2.35, Si45 2.35, Si43 2.35", "Cl75": "Si46 2.09"}, "loewdin_charges_e": {"Si46": 0.38, "Cl75": -0.25, "mean of all atoms": 0.04}, "gap_eV": {"r²SCAN+rVV10": 1.42, "HSE06-D3(BJ)": 1.84}, "band_edges_from_the_vacuum_eV": {"r²SCAN+rVV10": {"highest_filled": -5.25, "lowest_empty": -3.83}, "HSE06-D3(BJ)": {"highest_filled": -5.49, "lowest_empty": -3.65}}, "dipole_e_Å": -0.13}, {"state": "the leaving gas", "is": "a molecule of GeH₂", "stiff_vibrations_per_cm": [1912, 1918], "bonded_neighbours_Å": {"Ge72": "H73 1.58, H74 1.58"}, "loewdin_charges_e": {"Ge72": 0.25, "mean of all atoms": 0.04}, "homo_lumo_gap_eV": {"r²SCAN+rVV10": 2.47, "HSE06-D3(BJ)": 3.18}}]}, "structures": {"about": "Positions in Å of the reacting groups and the atoms that hold them, with the vacuum along +z. The minima and saddles are r²SCAN+rVV10's. The slab is periodic in its plane, so two bonded atoms may be printed a cell apart.", "the path's start": "Si37 5.77 5.56 13.78; Si43 1.92 5.56 13.78; Si45 3.84 2.21 13.75; Si46 3.84 4.44 14.51; Ge72 3.84 4.22 16.88; H73 2.57 3.55 17.42; H74 5.07 3.52 17.43; Cl75 3.86 6.20 17.79", "the saddle": "Si37 5.78 5.57 13.77; Si43 1.91 5.57 13.77; Si45 3.85 2.25 13.83; Si46 3.85 4.50 14.57; Ge72 3.91 3.11 17.13; H73 2.75 3.18 18.17; H74 5.12 3.25 18.11; Cl75 3.83 5.50 16.63", "the surface after the step": "Si37 5.78 5.55 13.76; Si43 1.91 5.55 13.76; Si45 3.84 2.21 13.76; Si46 3.84 4.44 14.49; Cl75 3.84 4.44 16.58"}, "run_times": ["relaxations with the learned potential PET-MAD and D3(BJ) (75 atoms): 53 s on 8 vCPUs (AMD EPYC).", "r²SCAN+rVV10 relaxation, with the learned potential PET-MAD choosing the steps, 7 runs (72 to 75 atoms): 22 to 42 s each on 16 vCPUs (AMD EPYC, Intel Xeon).", "r²SCAN+rVV10 single point, with a search for lower electronic states, 11 runs (72 to 75 atoms): 40 to 65 s each on 16 vCPUs (AMD EPYC).", "search for the step's paths with the learned potential PET-MAD and D3(BJ) (75 atoms): 1,310 s on 16 vCPUs (AMD EPYC).", "starts for a second search with the learned potential PET-MAD and D3(BJ) (75 atoms): 136 s on 8 vCPUs (Intel Xeon).", "searches for saddles and their ends with a learned potential, and not DFT (75 atoms): 28 s on one shared H100.", "single points on a second search's paths with the learned potential PET-MAD and D3(BJ) (75 atoms): 32 s on 4 vCPUs (AMD EPYC).", "r²SCAN+rVV10 search for saddles and their ends in the DFT code, with the learned potential PET-MAD choosing the steps (75 atoms): 1,125 s on 16 vCPUs (AMD EPYC).", "search for the lowest product with the learned potential PET-MAD and D3(BJ) (75 atoms): 124 s on 16 vCPUs (AMD EPYC).", "first guesses at the step's saddles with the learned potential PET-MAD and D3(BJ) (75 atoms): 169 s on 16 vCPUs (Intel Xeon).", "relaxations with a learned potential, and not DFT (72 atoms): 5 s on one shared H100.", "checks of the proposed structures with the learned potential PET-MAD and D3(BJ) (75 atoms): 19 s on 8 vCPUs (AMD EPYC).", "r²SCAN+rVV10 relaxation of a molecule in the DFT code, with the learned potential PET-MAD choosing the steps (3 atoms): 23 s on 8 vCPUs (AMD EPYC).", "r²SCAN+rVV10 single point of a molecule in the DFT code, with a search for lower electronic states (3 atoms): 35 s on 8 vCPUs (AMD EPYC).", "rev-vdW-DF2 single point of a molecule in the DFT code, with a search for lower electronic states (3 atoms): 14 s on 8 vCPUs (AMD EPYC).", "RPBE single point of a molecule in the DFT code, with a search for lower electronic states (3 atoms): 11 s on 8 vCPUs (AMD EPYC).", "HSE06-D3(BJ) single point of a molecule in the DFT code, with a search for lower electronic states (3 atoms): 21 s on 8 vCPUs (AMD EPYC).", "ωB97M-V single point of a molecule in the DFT code, with a search for lower electronic states (3 atoms): 57 s on 8 vCPUs (AMD EPYC).", "rev-vdW-DF2 single point, with a search for lower electronic states (75 atoms): 42 s on 16 vCPUs (AMD EPYC).", "RPBE single point, with a search for lower electronic states (75 atoms): 29 s on 16 vCPUs (AMD EPYC).", "HSE06-D3(BJ) single point, with a search for lower electronic states (75 atoms): 18 s on one H200.", "ωB97M-V single point, with a search for lower electronic states (75 atoms): 30 s on one H200.", "rev-vdW-DF2 single points on 2 structures in the DFT code, with a search for lower electronic states (75 atoms): 62 s on 16 vCPUs (AMD EPYC).", "RPBE single points on 2 structures in the DFT code, with a search for lower electronic states (75 atoms): 42 s on 16 vCPUs (AMD EPYC).", "HSE06-D3(BJ) single points on 2 structures in the DFT code, with a search for lower electronic states (75 atoms): 32 s on one H200.", "ωB97M-V single points on 2 structures in the DFT code, with a search for lower electronic states (75 atoms): 59 s on one H200.", "r²SCAN+rVV10 force constants by finite differences in the DFT code, 3 runs (72 to 75 atoms): 149 to 252 s each on 16 vCPUs (AMD EPYC).", "r²SCAN+rVV10 force constants by finite differences in the DFT code (3 atoms): 43 s on 8 vCPUs (AMD EPYC).", "single points of a molecule or a capped cluster in HSE06-D3(BJ), ωB97M-V, r²SCAN+rVV10, in a triple-zeta basis, in the DFT code, 4 runs (3 to 17 atoms): 5 to 14 s each on 8 vCPUs (AMD EPYC).", "CCSD(T) of a molecule or a capped cluster in a triple-zeta basis, with MP2 in a quadruple-zeta one, in the DFT code, 2 runs (17 atoms): 51 to 65 s each on 16 vCPUs (AMD EPYC).", "CCSD(T) of a molecule or a capped cluster in a triple-zeta basis, with MP2 in a quadruple-zeta one, in the DFT code, 2 runs (3 to 14 atoms): 10 to 57 s each on 8 vCPUs (AMD EPYC)."]}